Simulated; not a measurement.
{"formula": "K5U2O4F9", "space_group": "C2/c", "property": "refractive index and optical absorption", "method": {"name": "r²SCAN with spin–orbit coupling, by independent particles, with the shift that would give HSE06's gap without the coupling, and without excitons, local fields or phonons", "program": "dft", "known_error": "In our tests it missed 15 measured gaps of compounds of Tl, Pb or Bi by 0.4 eV on average, mostly too low, and eight refractive indices were 4% too high."}, "notes": ["Each transition is smeared by 0.1 eV, which limits how well an onset is placed.", "The onsets share the error of HSE06's gap.", "The remaining notes are on the crystal's structure and ground state.", "Where empty 5f levels set the gap, that in r²SCAN can be far narrower than a hybrid functional's, and we haven't tested it against measurement.", "With spin–orbit coupling a gap in r²SCAN is usually too narrow, so it needn't be nearer the real one than the gap without."], "caution": "Some of these results are doubtful; see the notes after them.", "values": {"refractive_index_at_long_wavelengths": 1.55, "electronic_permittivity": 2.41, "refractive_index_at_589_nm": 1.57, "refractive_index_at_589_nm_by_polarisation": {"at 22° from a": 1.52, "at 33° from c": 1.55, "along b": 1.63}, "birefringence_at_long_wavelengths": 0.106, "birefringence_at_589_nm": 0.108, "abbe_number": 55, "onset_of_direct_absorption_at_1_per_μm_eV": 5.45, "onset_above_band_gap_eV": 0.68, "onset_of_direct_absorption_at_10_per_μm_eV": 5.98, "direct_absorption_at_589_nm_per_μm": 0, "efficiency_of_an_ideal_solar_cell_0.5_μm_thick_by_direct_absorption_percent": 0.0}, "measured": ["Measured on K5(UO2)2F9 (phase not stated): refractive index 1.491 (at 589 nm, middle principal value).", "Measured on K5(UO2)2F9 (phase not stated): refractive index 1.479 (at 589 nm, least principal value)."], "structure": {"cell": {"a": 19.697, "b": 6.09, "c": 11.56, "beta": 101.57}, "sites": [["K", "4c", 0.25, 0.25, 0], ["K", "8f", 0.0223, 0.2459, 0.9173], ["K", "8f", 0.1809, 0.2566, 0.633], ["U", "8f", 0.1126, 0.2405, 0.284], ["O", "8f", 0.0801, 0.4964, 0.7216], ["O", "8f", 0.1437, 0.0231, 0.8476], ["F", "4e", 0, 0.0825, 0.25], ["F", "8f", 0.0659, 0.3272, 0.4404], ["F", "8f", 0.089, 0.0667, 0.1087], ["F", "8f", 0.198, 0.3904, 0.4195], ["F", "8f", 0.2043, 0.2949, 0.1971]], "relaxed_in": "r²SCAN", "starting_structure": "a calculated one from the Materials Project"}, "ground_state": {"method": "r²SCAN", "program": "dft", "energy_above_hull_meV_per_atom": 0, "magnetic_order": "none"}, "notes_on_the_results": {"notes": ["Every transition is moved up by 2.08 eV, which without the coupling would make the least direct gap 5.17 eV, as in HSE06. The coupling narrows r²SCAN's least direct gap by 0.40 eV, to 2.69 eV, which the shift makes 4.77 eV. It narrows r²SCAN's band gap by 0.40 eV, and the same change turns the 5.16 eV in HSE06 into 4.77 eV.", "Direct absorption that is under 1 per μm, but can still matter in a thick piece, begins at the least direct gap of 4.77 eV.", "Some polarisation reaches 1 per μm at 5.41 eV, and at 5.55 eV all of them do, a spread of 0.14 eV. The first polarisation lies along a and the last along b, 90° apart.", "Up to 12 eV, the mean ε₂, smoothed by 0.1 eV, has peaks of 0.85 at 7.4 eV, 1.7 at 8.3 eV, 0.95 at 10.2 eV and 3.4 at 11.7 eV.", "Without the coupling, by the same functional and shift, absorption would reach 1 per μm at 5.88 eV, which is 0.72 eV above its band gap of 5.16 eV; the index at 589 nm would be 1.57; the Abbe number would be 55.2; a film's efficiency would be 0.0%.", "With an empty 5f shell, the real absorption can begin far under HSE06's gap. UO₃'s begins about 1 eV under it (Wei et al., Chem. Sci. 16, 6744, 2025), and uranyl salts absorb from 2.5 eV (Skrodzki et al., Sci. Rep. 8, 11629, 2018), though our HSE06 gives UO₂F₂ a gap of 5.0 eV. r²SCAN misplaces the f levels of uranium, so the transitions from or to them are unreliable.", "A uranyl group also absorbs light from about 2.5 eV (Skrodzki et al., 2018, Sci. Rep. 8, 11629), by an excitation within the group, which a band gap leaves out.", "The remaining notes are on the crystal's structure and ground state.", "Learned potentials relaxed some other structures of this formula and put them higher, and DFT didn't calculate them, so one may still be lower.", "The ground state's band edges weren't searched for again with spin–orbit coupling, so its gap with that may be too wide."]}, "run_times": {"this_property": ["r²SCAN single point (40 atoms, 16 k-points): 29 s on 4 vCPUs (AMD EPYC).", "HSE06 single point with band energies (40 atoms, 9 k-points, bands at 5 k-points): 6.2 min on 16 vCPUs (AMD EPYC).", "r²SCAN+SOC single point with band energies (40 atoms, 16 k-points, with a search for the band edges over many further k-points): 52 s on 16 vCPUs (Intel Xeon).", "r²SCAN+SOC single point with independent-particle optics (40 atoms, 30 k-points, 240-point k-mesh for the optics, 368 empty bands): 92 min on 32 vCPUs (AMD EPYC).", "r²SCAN single point with independent-particle optics, 2 runs (40 atoms, 30 k-points, 344 bands): 56 s (k·p interpolation between the k-points) and 2.2 min (240-point k-mesh for the optics) on 16 vCPUs (AMD EPYC).", "Together these used 52 vCPU-hours."]}}